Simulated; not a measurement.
{"material": "amorphous SiO₂/largely crystalline HfO₂ with an oxide layer of 75% Ca and 25% Mg", "family": "dipole layers between amorphous silica and largely crystalline hafnia", "design": {"dopant": "Ca", "codopant": "Mg", "share": 25}, "added_cations_1e14_per_cm2": {"Ca": 5.44, "Mg": 1.81}, "method": "Learned potentials made this structure. NEP89 quenched the two films, and PET-MAD relaxed them, and then, with every mass set to 25 u, melted the middle of the stack at 5000 K, held it at 3200 K for 4.5 ps, cooled it to 1400 K in 9 ps and then to 100 K, and relaxed it. r²SCAN at 500 eV (PAW, Γ point, dipole correction) then relaxed it for up to 12 steps, towards 0.12 eV/Å. Atoms tagged 0 stayed where the potentials put them, and those tagged 2 moved as one body. The undoped stacks' and crystalline oxides' values were calculated beforehand in the DFT code, with the same PAW files. A threshold shift is the vacuum step of a blank, which is the same stack with a layer of HfO₂, less this stack's.", "check_against_measurements": "This method missed its check: for six elements, differences between mean shifts were 0.32 V off, where 0.25 was allowed and predicting no change gives 0.44. That supports a large change's direction, and not its size. The other quantities are unchecked. No measured shift was compared for Ca.", "limits": "There is no silicon channel, gate metal or fixed charge, and the layer was put at the interface by hand. The potentials have no explicit long-range electrostatics. PET-MAD's energies favour large dipoles more than r²SCAN's do, so it probably exaggerates differences between layers. The slab's free faces can set its gap. The melt's height is fixed by an assumed volume for each oxide, which the added thickness mostly repeats.", "note": "This is one small glass. Its step scatters from glass to glass by 0.6 to 1.2 V, depending on the layer, so only the mean of many is a prediction. A state's shares are as the DFT code divides it among the atoms, and another division would give other shares.", "zero_of_the_shifts": "The blank only adds HfO₂ to HfO₂, which should shift nothing, yet its vacuum step lies 0.26 ± 0.05 V from that of the stack with no layer, for an unknown cause. So the zero of these shifts is unsure by about that much, and those from the blank were mostly more negative than the measured ones.", "threshold_shift_of_all_cells_V": {"mean": -0.756, "standard_error": 0.079, "cells": 127, "mean_from_the_stack_with_no_layer": -0.495}, "r2SCAN": {"vacuum_step_hafnia_less_silica_eV": -1.547, "slab_gap_eV": 3.783, "highest_filled_state_shares": {"O": 0.94, "Si": 0.05, "Hf": 0.0, "Ca": 0.0, "Mg": 0.01}, "lowest_empty_state_shares": {"O": 0.42, "Si": 0.01, "Hf": 0.55, "Ca": 0.02, "Mg": 0.0}, "threshold_shift_V": 0.799, "largest_force_left_eV_per_angstrom": 0.094, "dopants": {"Ca": {"effective_coordination_number": 5.23, "oxygen_bond_angstrom": 2.362, "share_of_its_oxygens_on_Si": 0.5, "share_of_its_oxygens_on_Hf": 0.71}, "Mg": {"effective_coordination_number": 3.93, "oxygen_bond_angstrom": 1.991, "share_of_its_oxygens_on_Si": 1.0, "share_of_its_oxygens_on_Hf": 0.14}}, "Si_O_Si_bridges": 38, "oxygens_on_one_Si": 21, "O_O_bonds": 0}, "structure_from_the_learned_potentials": {"cell_angstrom": [10.5, 10.5, 28.0], "elements": "O Si Si O Si Si O O O O O O O O Si Si O Si O O Si O Si O O O O O O O O O Si Si Si Si O Si O O O O O O O O O Si Si Si O O Si O Si Si Si O O Si O Si O O O O O O O O Si O O O O Hf O Hf Hf O O Hf O O Hf O O O O O O O O O Hf O O O O Hf Hf O Hf Hf Hf O O Hf O Hf O O Hf Hf Hf O Hf O Hf Hf O Hf O O O O O O O O O O O O Hf O O Hf O O Hf Hf O O Ca O O Ca O Ca O O Ca Ca O Ca O O Mg Mg", "tags": "0011110101001001111010101000011110000011100111111000010001011110000010012121122121112112222211121212122112222122222112121111111221211112222112121111111111111111", "positions_angstrom": [[3.792, 8.636, 7.489], [7.759, 6.128, 5.756], [9.507, 0.829, 8.996], [5.074, 9.481, 12.01], [10.127, 8.985, 8.503], [0.111, 0.18, 15.393], [2.529, 9.743, 5.56], [4.137, 5.173, 9.654], [0.84, 8.974, 7.363], [9.65, 7.422, 8.867], [9.82, 1.981, 7.892], [0.315, 0.647, 5.872], [2.506, 9.021, 17.108], [5.934, 2.507, 5.466], [5.158, 8.145, 8.23], [4.958, 0.388, 11.176], [6.683, 0.742, 14.705], [3.138, 1.333, 8.943], [5.339, 1.573, 12.264], [5.305, 6.587, 7.848], [0.872, 5.471, 12.669], [7.894, 6.068, 7.367], [5.266, 7.947, 11.41], [7.062, 10.428, 5.42], [6.582, 3.001, 9.576], [6.581, 5.103, 5.308], [7.075, 1.338, 7.618], [5.059, 8.904, 5.183], [7.426, 7.683, 5.347], [5.139, 8.219, 9.833], [4.081, 4.383, 12.147], [6.168, 0.509, 10.072], [8.095, 3.356, 10.156], [0.003, 4.905, 5.895], [1.467, 10.311, 6.645], [2.9, 5.617, 5.689], [6.392, 8.9, 7.488], [5.436, 4.038, 5.774], [6.003, 7.086, 15.8], [4.005, 7.112, 12.098], [7.817, 3.777, 11.699], [0.161, 3.307, 5.742], [8.515, 2.015, 5.569], [6.62, 7.45, 12.066], [0.562, 9.327, 14.691], [0.077, 10.178, 9.658], [2.564, 2.653, 9.522], [7.28, 7.234, 16.853], [6.077, 1.582, 8.842], [7.073, 1.446, 6.0], [10.377, 5.223, 7.494], [4.625, 1.343, 8.197], [3.629, 8.592, 5.853], [8.723, 4.79, 9.529], [6.535, 8.962, 5.849], [9.963, 1.967, 6.272], [4.356, 5.309, 8.113], [5.929, 3.179, 14.011], [9.2, 5.596, 5.174], [5.339, 1.612, 14.169], [3.558, 0.404, 10.329], [3.854, 5.705, 12.995], [8.875, 10.014, 8.13], [1.372, 5.433, 5.221], [4.016, 4.548, 5.102], [2.956, 5.472, 7.315], [5.168, 4.098, 7.389], [2.117, 0.875, 7.719], [1.113, 4.694, 11.338], [3.246, 7.139, 5.282], [9.157, 5.873, 8.347], [0.088, 6.875, 12.572], [4.236, 7.53, 22.898], [1.495, 0.964, 15.859], [0.738, 10.345, 22.853], [6.001, 9.627, 18.541], [9.798, 10.308, 16.811], [0.738, 3.725, 21.363], [4.238, 8.976, 21.376], [0.523, 3.765, 18.909], [5.99, 5.14, 20.881], [4.839, 2.462, 17.65], [7.62, 4.104, 19.161], [4.203, 9.242, 19.306], [4.237, 3.724, 21.365], [8.986, 1.888, 18.049], [2.521, 3.823, 16.856], [5.99, 10.39, 20.891], [0.737, 5.09, 22.838], [7.735, 10.344, 22.852], [7.74, 5.091, 22.838], [2.488, 5.139, 20.882], [6.339, 1.074, 17.77], [7.902, 9.585, 19.188], [2.36, 10.034, 18.84], [7.735, 2.286, 22.894], [8.386, 8.191, 16.305], [7.735, 7.531, 22.896], [3.232, 1.16, 17.835], [5.986, 6.386, 22.468], [6.358, 4.873, 15.194], [4.235, 2.284, 22.896], [0.738, 8.978, 21.378], [1.132, 4.88, 15.712], [7.99, 1.282, 16.262], [2.488, 2.61, 21.081], [9.488, 7.864, 21.086], [7.737, 8.978, 21.377], [9.486, 10.39, 20.896], [5.931, 5.332, 18.703], [5.986, 7.863, 21.085], [2.487, 10.391, 20.894], [9.486, 6.385, 22.468], [9.486, 1.143, 22.477], [2.487, 6.386, 22.468], [0.591, 9.034, 19.15], [1.298, 2.412, 17.574], [0.737, 2.287, 22.893], [9.612, 0.136, 18.869], [5.987, 1.139, 22.475], [7.584, 5.623, 17.089], [9.096, 4.082, 17.736], [2.139, 6.536, 16.274], [0.009, 3.232, 16.307], [7.884, 3.199, 16.039], [4.566, 1.881, 15.739], [0.245, 4.54, 13.89], [9.486, 2.611, 21.082], [4.241, 10.342, 22.85], [7.852, 5.274, 14.07], [4.238, 5.09, 22.838], [5.538, 4.192, 17.002], [10.285, 5.664, 16.965], [0.949, 1.027, 18.995], [3.897, 7.495, 16.421], [9.488, 5.139, 20.88], [5.985, 2.611, 21.082], [7.736, 3.726, 21.363], [2.488, 7.865, 21.086], [4.426, 3.809, 19.208], [3.423, 0.01, 15.792], [2.487, 1.141, 22.476], [4.277, 6.423, 18.13], [0.737, 7.531, 22.897], [1.866, 8.306, 13.195], [3.569, 8.62, 14.742], [4.168, 0.424, 13.996], [8.876, 3.25, 13.797], [9.46, 1.139, 14.749], [5.886, 8.998, 14.239], [8.888, 1.891, 10.116], [6.59, 7.56, 18.31], [2.424, 5.327, 18.651], [8.417, 6.22, 12.15], [2.285, 5.897, 13.503], [0.133, 7.978, 16.747], [4.654, 5.697, 14.385], [5.064, 9.454, 16.701], [2.778, 4.197, 10.528], [5.8, 3.464, 11.968]]}, "structure_after_r2SCAN": {"cell_angstrom": [10.5, 10.5, 28.0], "elements": "O Si Si O Si Si O O O O O O O O Si Si O Si O O Si O Si O O O O O O O O O Si Si Si Si O Si O O O O O O O O O Si Si Si O O Si O Si Si Si O O Si O Si O O O O O O O O Si O O O O Hf O Hf Hf O O Hf O O Hf O O O O O O O O O Hf O O O O Hf Hf O Hf Hf Hf O O Hf O Hf O O Hf Hf Hf O Hf O Hf Hf O Hf O O O O O O O O O O O O Hf O O Hf O O Hf Hf O O Ca O O Ca O Ca O O Ca Ca O Ca O O Mg Mg", "tags": "0011110101001001111010101000011110000011100111111000010001011110000010012121122121112112222211121212122112222122222112121111111221211112222112121111111111111111", "positions_angstrom": [[3.792, 8.636, 7.489], [7.759, 6.128, 5.756], [9.45, 0.837, 8.983], [4.946, 9.578, 11.965], [10.104, 8.995, 8.482], [-0.361, 0.309, 15.131], [2.529, 9.743, 5.56], [4.198, 5.111, 9.667], [0.84, 8.974, 7.363], [9.632, 7.437, 8.84], [9.82, 1.981, 7.892], [0.315, 0.647, 5.872], [2.056, 9.161, 16.826], [5.934, 2.507, 5.466], [5.158, 8.145, 8.23], [4.834, 0.458, 11.105], [6.239, 0.941, 14.535], [3.126, 1.364, 8.907], [5.088, 1.743, 12.096], [5.305, 6.587, 7.848], [0.517, 5.643, 12.37], [7.894, 6.068, 7.367], [5.003, 8.023, 11.406], [7.062, 10.428, 5.42], [6.506, 3.026, 9.501], [6.581, 5.103, 5.308], [7.075, 1.338, 7.618], [5.059, 8.904, 5.183], [7.426, 7.683, 5.347], [5.069, 8.252, 9.821], [3.705, 4.566, 12.124], [6.117, 0.529, 10.078], [7.992, 3.382, 10.117], [0.003, 4.905, 5.895], [1.467, 10.311, 6.645], [2.9, 5.617, 5.689], [6.392, 8.9, 7.488], [5.436, 4.038, 5.774], [5.62, 7.244, 15.561], [3.639, 7.279, 11.97], [7.589, 3.857, 11.612], [0.161, 3.307, 5.742], [8.515, 2.015, 5.569], [6.244, 7.418, 12.168], [0.073, 9.449, 14.427], [0.01, 10.186, 9.666], [2.604, 2.707, 9.486], [6.859, 7.391, 16.647], [6.064, 1.581, 8.829], [7.073, 1.446, 6.0], [10.377, 5.223, 7.494], [4.625, 1.343, 8.197], [3.629, 8.592, 5.853], [8.672, 4.789, 9.501], [6.535, 8.962, 5.849], [9.963, 1.967, 6.272], [4.356, 5.309, 8.113], [5.488, 3.386, 13.822], [9.2, 5.596, 5.174], [4.915, 1.804, 13.946], [3.457, 0.383, 10.242], [3.424, 5.908, 12.911], [8.863, 10.024, 8.079], [1.372, 5.433, 5.221], [4.016, 4.548, 5.102], [2.956, 5.472, 7.315], [5.168, 4.098, 7.389], [2.117, 0.875, 7.719], [0.918, 4.922, 11.045], [3.246, 7.139, 5.282], [9.157, 5.873, 8.347], [-0.302, 7.024, 12.24], [3.743, 7.69, 22.63], [1.033, 1.097, 15.557], [0.245, 10.504, 22.585], [5.514, 9.783, 18.272], [9.362, 10.462, 16.567], [0.245, 3.884, 21.095], [3.745, 9.136, 21.108], [0.043, 3.913, 18.621], [5.497, 5.299, 20.613], [4.334, 2.625, 17.391], [7.145, 4.253, 18.915], [3.724, 9.402, 19.041], [3.744, 3.883, 21.097], [8.542, 2.048, 17.822], [2.064, 3.953, 16.599], [5.496, 10.549, 20.623], [0.244, 5.249, 22.57], [7.242, 10.503, 22.584], [7.247, 5.25, 22.57], [1.995, 5.298, 20.614], [5.845, 1.244, 17.522], [7.413, 9.762, 18.913], [1.887, 10.169, 18.552], [7.242, 2.446, 22.626], [7.948, 8.361, 16.081], [7.242, 7.69, 22.629], [2.747, 1.297, 17.56], [5.493, 6.545, 22.2], [5.939, 5.041, 15.01], [3.742, 2.444, 22.628], [0.245, 9.137, 21.11], [0.684, 5.023, 15.427], [7.532, 1.445, 16.069], [1.995, 2.769, 20.813], [8.995, 8.023, 20.818], [7.244, 9.136, 21.109], [8.993, 10.549, 20.628], [5.46, 5.489, 18.458], [5.493, 8.022, 20.817], [1.994, 10.55, 20.626], [8.994, 6.544, 22.2], [8.993, 1.302, 22.209], [1.994, 6.545, 22.2], [0.113, 9.176, 18.887], [0.821, 2.544, 17.282], [0.244, 2.446, 22.625], [9.148, 0.275, 18.613], [5.494, 1.298, 22.207], [7.14, 5.782, 16.88], [8.642, 4.238, 17.507], [1.663, 6.663, 16.051], [-0.448, 3.372, 15.993], [7.434, 3.361, 15.848], [4.084, 2.053, 15.487], [-0.152, 4.689, 13.545], [8.993, 2.77, 20.814], [3.748, 10.502, 22.582], [7.48, 5.401, 13.952], [3.745, 5.249, 22.57], [5.111, 4.326, 16.774], [9.816, 5.79, 16.654], [0.48, 1.17, 18.717], [3.457, 7.571, 16.062], [8.995, 5.298, 20.613], [5.492, 2.77, 20.814], [7.243, 3.885, 21.096], [1.995, 8.024, 20.818], [3.922, 3.986, 18.946], [2.977, 0.155, 15.51], [1.994, 1.3, 22.208], [3.828, 6.578, 17.822], [0.244, 7.69, 22.629], [1.403, 8.511, 12.914], [3.109, 8.792, 14.465], [3.746, 0.613, 13.721], [8.518, 3.385, 13.7], [8.978, 1.256, 14.506], [5.609, 9.185, 14.175], [8.791, 1.906, 10.084], [6.136, 7.717, 18.082], [1.965, 5.495, 18.37], [8.065, 6.264, 12.029], [1.834, 6.122, 13.31], [-0.285, 8.115, 16.481], [4.085, 5.919, 14.382], [4.629, 9.589, 16.418], [2.607, 4.319, 10.397], [5.45, 3.68, 11.726]]}, "run_times": ["melt and quench of 2 cells with the learned potential PET-MAD, 64 runs (160 atoms): 1,933 to 5,438 s each on 4 vCPUs (AMD EPYC, Intel Xeon).", "r²SCAN relaxation, 127 runs (160 atoms): 93 to 488 s each on 16 vCPUs (AMD EPYC, Intel Xeon).", "HSE06 single point, 4 runs (160 atoms): 426 to 916 s each on 16 vCPUs (AMD EPYC, Intel Xeon)."]}